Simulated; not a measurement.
{"formula": "Nb2V4Co3N3", "space_group": "C2/c", "property": "Bader charges", "method": {"name": "r²SCAN, with Bader's analysis of the density", "program": "our DFT code", "known_error": "In our tests on over 100 crystals, our DFT code's and VASP's mean charges of an element differed by 0.01 e in the median, and by about 0.3 e at most, in perchlorates, where our DFT code's match a calculation with all the electrons."}, "notes": ["A Bader charge is not an oxidation state: in a salt it's usually smaller, and in an alloy it also counts how the atoms share the space.", "Our own script averages the atoms' charges, and gives any maximum of the density on a bond between two like atoms of a non-metal or metalloid to those atoms.", "Electrons between the atoms, as in an electride, count as an atom's unless the density has a maximum there.", "The remaining notes are on the crystal's structure and ground state.", "r²SCAN can give a metal moments that are too large, or that the real one lacks, and can choose the wrong order.", "r²SCAN puts the magnetic metals Cr, Fe and Co too low in energy beside many of their compounds, so this crystal's energy above the hull may be too high."], "structure": {"cell": {"a": 8.649, "b": 4.974, "c": 12.746, "beta": 103.24}, "sites": [["Nb", "8f", 0.0387, 0.0828, 0.8735], ["V", "8f", 0.1107, 0.4084, 0.0846], ["V", "8f", 0.2254, 0.4182, 0.4153], ["Co", "4e", 0, 0.4052, 0.25], ["Co", "8f", 0.2446, 0.3298, 0.749], ["N", "4c", 0.25, 0.25, 0], ["N", "8f", 0.0811, 0.2432, 0.5001]], "relaxed_in": "r²SCAN", "starting_structure": "a calculated one from the Open Quantum Materials Database"}, "values": {"mean_charges_e": {"Nb": 1.2, "V": 1.22, "Co": -0.75, "N": -1.68}, "mean_basin_volumes_Å3": {"Nb": 13.9, "V": 8.9, "Co": 13.8, "N": 9.6}}, "ground_state": {"method": "r²SCAN", "program": "our DFT code", "energy_above_hull_meV_per_atom": 78, "magnetic_order": "ferromagnetic"}, "run_times": {"this_property": ["Our DFT code, r²SCAN single point with Bader charges (24 atoms, 400 k-points, spin-polarised): 5.1 min on 16 vCPUs (Intel Xeon)."]}}